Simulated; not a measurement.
{"formula": "NaAg2RuBr8", "space_group": "P2/m", "property": "Mössbauer parameters", "of": {"nucleus": "99Ru"}, "method": {"name": "r²SCAN+rVV10", "program": "dft", "known_error": "In our tests its isomer shifts missed 11 measured ones by 0.06 mm/s on average, of a range of 1.9."}, "notes": ["The parameters are for atoms at rest. Velocities are for the γ ray of 89.4 keV. The coupling is eQVzz, for the excited level's tabulated quadrupole moment Q of +231 mb (Stone, IAEA, INDC(NDS)-0833, 2021).", "The hyperfine field rests on the calculated magnetic order, leaves out its orbital and dipolar parts, which can be as large, and isn't given as a value. In our tests on two oxides, with parallel spins, it was 0.9 and 2.9 times the measured one.", "The isomer shift is against Ru metal, from the density at the nucleus by a straight line that is fitted to the measured shifts of 11 sites. Four of those are complex ions, which we calculated in salts of our own choice. We haven't compared this nucleus's calculated couplings with measured ones.", "The gradients are those of the magnetic state, whose order, uneven filling of the orbitals or slight distortion can give a site a gradient or an asymmetry that the structure's symmetry forbids.", "The gradient at Ru depends on how its open d shell is filled, which spin–orbit coupling, left out here, can change. In our tests on four salts of Fe with nearly degenerate d orbitals, the splittings were mostly 1.6 to 3 times too large.", "Where the asymmetry is near 1, the signs and Vzz's axis say little.", "The remaining notes are on the crystal's structure and ground state.", "Without a U, r²SCAN+rVV10 can turn an insulating oxide or halide with moments into a metal.", "r²SCAN+rVV10 can give a metal moments that are too large, or that the real one lacks, and can choose the wrong order."], "caution": "The crystal's structure or ground state is in some doubt; see the notes after the results.", "values": {"sites": {"Ru": {"isomer_shift_mm_per_s": -0.5, "quadrupole_coupling_mm_per_s": 0.79, "Vzz_1e21_V_per_m2": 10.2, "asymmetry": 0.91, "Vzz_axis": "at 44° to its shortest bond (to Br)", "contact_hyperfine_field_T": null}}}, "structure": {"cell": {"a": 6.423, "b": 7.982, "c": 6.822, "beta": 113.11}, "sites": [["Na", "1a", 0, 0, 0], ["Ag", "2k", 0, 0.2355, 0.5], ["Ru", "1b", 0, 0.5, 0], ["Br", "2m", 0.2695, 0, 0.7475], ["Br", "2n", 0.2198, 0.5, 0.7688], ["Br", "4o", 0.2593, 0.2842, 0.2323]], "relaxed_in": "r²SCAN+rVV10", "starting_structure": "a calculated one from the Alexandria database"}, "ground_state": {"method": "r²SCAN+rVV10", "program": "dft", "energy_above_hull_meV_per_atom": 10, "magnetic_order": "antiferromagnetic"}, "notes_on_the_results": {"notes": ["At Ru the calculation gives a contact hyperfine field of size 26.7 T.", "By Löwdin's projections, Ru's d orbitals hold 6.77 electrons, and dxy + dx²−y² − (dxz + dyz)/2 − dz² is +0.35, with z along the axis of Vzz. These counts move charge from anions to cations, so they compare only between sites with like neighbours, and to about 0.03 electron. A positive imbalance makes Vzz more positive, but uneven p orbitals, which aren't counted, often outweigh it.", "The remaining notes are on the crystal's structure and ground state.", "The ground state leaves out spin–orbit coupling, which is strong on Ru, and can change or remove the moments, and with them the order and any gap."]}, "run_times": {"this_property": ["r²SCAN+rVV10 single point with electric field gradients, 2 runs (24 atoms, spin-polarised): 1.9 min (144 k-points) and 3.8 min (320 k-points) on 16 vCPUs (Intel Xeon).", "r²SCAN+rVV10 single point (24 atoms, 168 k-points, spin-polarised): 3.2 min on 16 vCPUs (Intel Xeon).", "Together these used 2.4 vCPU-hours."]}}